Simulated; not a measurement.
{"material": "Pm-3m TiIr₃(100) on Pm-3m YPd₃(100)", "family": "joints between two conductors", "design": {"substrate": "YPd3", "film": "TiIr3", "fit": 1}, "method": "One abrupt interface between two stoichiometric slabs in vacuum, at 0 K, with the film strained to the substrate. Indices are on the axes of each space group's standard setting. Each crystal was relaxed beforehand in r²SCAN+rVV10 in VASP. The learned potential PET-MAD ranked its faces and endings, and with D3 chose the arrangement, and but for magnetic metals and some other magnets set the film's thinning and inner displacements and each slab's far face, which DFT holds as they are. r²SCAN+rVV10 in our DFT code (PAW, 480 eV, dipole correction) relaxed up to 6 Å on each side of the interface, and the same atoms of each slab alone, for up to three pairs of endings. The values are those of the pair with the highest work of separation less the cost of its two cuts, which is the potential's less what the bare slabs gain in DFT.", "check_against_measurements": {"summary": "The works were compared with published values for 30 pairs. The 6 pairs of solid elements, whose values rest on estimated surface energies, were 0.27 J/m² off (root mean square), but the 24 of a metal on a carbide, nitride or boride, mostly measured as liquid drops and then raised by 28% (the median by which the solid metals' calculated surface energies exceed their liquids' measured surface tensions), were 1.3 J/m² too high on average, and their differences hardly beat predicting none (1.15 against 1.26 J/m²). The work functions of 41 faces, nearly all of elements, were 0.31 eV off, and 0.11 eV too low on average. Works between other compounds, and the distance, are unchecked. About a fifth of the library was added after this comparison: most of its magnets, ordered alloys and semimetals, every crystal of over 24 atoms, and those with Pr, Nd or a noble gas.", "properties": {"work of separation": {"bar": "missed, with an error in a change of 1.18 J/m², against a bar of 0.45 and 1.44 for predicting no change", "least_change_taken_as_resolved": "1.45 J/m²"}, "contact potential": {"bar": "missed, with an error in a change of 0.41 eV, against a bar of 0.30 and 0.82 for predicting no change", "least_change_taken_as_resolved": "0.45 eV"}}}, "warnings": ["Nothing tests how far the two crystals would react in time, or whether this interface could be grown. Other faces, endings or oxygen contents can give very different values."], "substrate": {"formula": "YPd3", "space_group": "Pm-3m", "lattice_lengths_A": [4.083, 4.083, 4.083], "face": "(100)", "cells_in_the_ending": 1, "outer_planes_before_relaxing": "Pd₂, YPd at 2.0 Å", "on_the_relaxed_bare_face": "each element's outermost atom lies at a depth of 0.0 Å for Pd and 1.9 Å for Y", "bare_work_function_eV": 4.83}, "film": {"formula": "TiIr3", "space_group": "Pm-3m", "lattice_lengths_A": [3.841, 3.841, 3.841], "face": "(100)", "cells_in_the_ending": 1, "outer_planes_before_relaxing": "TiIr, Ir₂ at 1.9 Å", "on_the_relaxed_bare_face": "each element's outermost atom lies at a depth of 0.0 Å for Ir and 0.1 Å for Ti", "note": "The lattice lengths are the unstrained crystal's, and the bare levels the strained film's.", "bare_work_function_eV": 5.33}, "fit": "5 cells of TiIr₃(100) on 4 of YPd₃(100), with [02-1] along [010], in 66.7 Å² and 108 atoms; the film is strained by −4.9% and −4.9% in the plane and +3.9% along its normal", "values": {"work_of_separation_J_per_m2": 4.4, "shortest_distance_across_A": 2.59, "contact_potential_eV": 0.5}, "standard_errors": {}, "definitions": {"work_of_separation_J_per_m2": "The energy to part the interface into two relaxed slabs, with the film still strained.", "shortest_distance_across_A": "The shortest distance between an atom of the substrate and one of the film.", "contact_potential_eV": "The film's work function less the substrate's, on the bare faces that join."}, "search": ["the learned potential PET-MAD, with D3's dispersion, relaxed 32 placings of 4 pairs of endings, and has a work of separation of 4.66 J/m² for this one", "YPd₃ ends, before relaxing and in one cell of its face, in Pd₂, YPd at 2.0 Å", "TiIr₃ ends, before relaxing and in one cell of its face, in TiIr, Ir₂ at 1.9 Å"], "other_endings": ["in the same DFT with TiIr₃ ending in Ir₂, TiIr at 1.9 Å, which ranks 0.47 J/m² behind: contact potential +0.27 eV and work of separation 3.94 J/m², with a bare work function of 5.09 eV for TiIr₃ and Ir–Pd nearest across (its joined cell's furthest atom, of Pd, moved 0.74 Å)", "in the same DFT with YPd₃ ending in YPd, Pd₂ at 2.0 Å and TiIr₃ ending in Ir₂, TiIr at 1.9 Å, which ranks 0.75 J/m² behind: contact potential +1.43 eV and work of separation 3.62 J/m², with a bare work function of 3.66 eV for YPd₃, a bare work function of 5.09 eV for TiIr₃ and Ir–Y nearest across (its joined cell's furthest atom, of Ir, moved 0.14 Å)"], "bonding": "shortest distance across 2.59 Å (Ti–Pd, the film's atom first); contacts within 1.17 times their covalent radii and 0.7 Å of both atoms' shortest: Ti–Pd 24.0 per nm² at 2.59–3.16 Å, Ir–Pd 24.0 per nm² at 2.65–2.83 Å", "structure": {"cell_A": [[8.166, 0.0, 0.0], [0.0, 8.166, 0.0], [0.0, 0.0, 35.84]], "symbols": "Y Pd Pd Pd Y Pd Pd Pd Y Pd Pd Pd Y Pd Pd Pd Y Pd Pd Pd Y Pd Pd Pd Y Pd Pd Pd Y Pd Pd Pd Y Pd Pd Pd Y Pd Pd Pd Y Pd Pd Pd Y Pd Pd Pd Ir Ir Ti Ir Ir Ir Ti Ir Ir Ir Ti Ir Ir Ir Ti Ir Ir Ir Ti Ir Ir Ir Ti Ir Ir Ir Ti Ir Ir Ir Ti Ir Ir Ir Ti Ir Ir Ir Ti Ir Ir Ir Ti Ir Ir Ir Ti Ir Ir Ir Ti Ir Ir Ir Ti Ir Ir Ir Ti Ir", "substrate_atoms": 48, "positions_from_the_learned_potential_A": [[0.0, 0.0, 6.75], [2.04, 2.04, 6.99], [8.17, 2.04, 8.84], [2.04, 0.0, 8.84], [8.16, 8.17, 10.91], [2.04, 2.04, 10.9], [8.16, 2.05, 12.93], [2.05, 0.01, 12.93], [8.16, 8.17, 15.01], [2.03, 2.06, 14.8], [7.42, 1.88, 17.16], [1.88, 0.75, 17.16], [0.0, 4.09, 6.75], [2.04, 6.12, 6.99], [8.17, 6.13, 8.84], [2.04, 4.08, 8.84], [8.16, 4.08, 10.91], [2.04, 6.13, 10.9], [0.01, 6.12, 12.93], [2.02, 4.09, 12.92], [0.0, 4.08, 15.13], [2.06, 6.13, 14.8], [0.76, 6.28, 17.16], [2.14, 3.54, 17.11], [4.08, 0.0, 6.75], [6.12, 2.04, 6.99], [4.08, 2.04, 8.84], [6.12, 0.0, 8.84], [4.08, 8.17, 10.91], [6.12, 2.04, 10.9], [4.08, 2.02, 12.92], [6.11, 8.16, 12.93], [4.09, 0.0, 15.14], [6.11, 2.04, 14.8], [4.63, 2.15, 17.12], [6.29, 7.42, 17.16], [4.08, 4.09, 6.75], [6.12, 6.12, 6.99], [4.08, 6.13, 8.84], [6.12, 4.08, 8.84], [4.08, 4.08, 10.91], [6.12, 6.13, 10.9], [4.09, 6.14, 12.92], [6.14, 4.08, 12.92], [4.08, 4.08, 14.96], [6.13, 6.11, 14.8], [3.55, 6.02, 17.11], [6.03, 4.63, 17.12], [0.82, 6.53, 29.09], [6.54, 7.35, 29.09], [0.0, 0.0, 27.11], [7.35, 5.72, 27.17], [0.82, 6.53, 25.16], [6.54, 7.35, 25.16], [0.0, 0.0, 23.2], [7.35, 5.71, 23.17], [0.82, 6.54, 21.19], [6.54, 7.35, 21.19], [0.0, 8.16, 19.16], [7.34, 5.73, 19.2], [2.45, 3.27, 29.09], [0.0, 4.08, 29.09], [1.64, 4.9, 27.11], [0.82, 2.45, 27.17], [2.45, 3.27, 25.16], [0.0, 4.09, 25.16], [1.63, 4.91, 23.19], [0.82, 2.45, 23.17], [2.46, 3.27, 21.19], [0.0, 4.08, 21.18], [1.64, 4.9, 19.3], [0.84, 2.43, 19.2], [5.72, 4.9, 29.09], [3.27, 5.72, 29.09], [4.9, 6.53, 27.11], [4.09, 4.08, 27.17], [5.72, 4.9, 25.16], [3.27, 5.72, 25.16], [4.91, 6.54, 23.19], [4.09, 4.08, 23.18], [5.71, 4.9, 21.19], [3.27, 5.71, 21.19], [4.91, 6.53, 19.29], [4.09, 4.08, 19.11], [7.35, 1.63, 29.09], [4.9, 2.45, 29.09], [6.54, 3.27, 27.11], [5.72, 0.82, 27.17], [7.35, 1.63, 25.16], [4.9, 2.45, 25.16], [6.54, 3.26, 23.19], [5.72, 0.82, 23.17], [7.36, 1.63, 21.19], [4.9, 2.46, 21.19], [6.54, 3.26, 19.29], [5.73, 0.83, 19.2], [4.09, 8.16, 29.09], [1.64, 0.82, 29.09], [3.27, 1.63, 27.11], [2.45, 7.35, 27.17], [4.09, 0.0, 25.16], [1.64, 0.82, 25.16], [3.26, 1.63, 23.19], [2.46, 7.35, 23.17], [4.09, 0.0, 21.18], [1.63, 0.82, 21.19], [3.27, 1.63, 19.3], [2.44, 7.33, 19.19]], "relaxed_positions_A": [[0.0, 0.0, 6.75], [2.04, 2.04, 6.99], [8.17, 2.04, 8.84], [2.04, 0.0, 8.84], [8.16, 8.17, 10.91], [2.04, 2.04, 10.9], [8.17, 2.05, 12.94], [2.05, -0.0, 12.94], [8.17, 8.17, 14.98], [2.04, 2.06, 14.82], [7.37, 1.85, 17.19], [1.86, 0.8, 17.19], [0.0, 4.09, 6.75], [2.04, 6.12, 6.99], [8.17, 6.13, 8.84], [2.04, 4.08, 8.84], [8.16, 4.08, 10.91], [2.04, 6.13, 10.9], [-0.0, 6.12, 12.94], [2.02, 4.09, 12.92], [-0.0, 4.08, 15.11], [2.06, 6.12, 14.82], [0.8, 6.31, 17.19], [2.13, 3.62, 17.11], [4.08, 0.0, 6.75], [6.12, 2.04, 6.99], [4.08, 2.04, 8.84], [6.12, 0.0, 8.84], [4.08, 8.17, 10.91], [6.12, 2.04, 10.9], [4.07, 2.02, 12.92], [6.11, 8.17, 12.94], [4.08, 0.0, 15.11], [6.11, 2.05, 14.82], [4.55, 2.13, 17.11], [6.31, 7.37, 17.19], [4.08, 4.09, 6.75], [6.12, 6.12, 6.99], [4.08, 6.13, 8.84], [6.12, 4.08, 8.84], [4.08, 4.08, 10.91], [6.12, 6.13, 10.9], [4.09, 6.14, 12.92], [6.14, 4.08, 12.92], [4.08, 4.08, 14.92], [6.12, 6.11, 14.82], [3.62, 6.04, 17.11], [6.04, 4.55, 17.11], [0.82, 6.53, 29.16], [6.53, 7.35, 29.16], [0.0, 0.0, 27.19], [7.35, 5.72, 27.24], [0.82, 6.53, 25.24], [6.54, 7.35, 25.24], [0.0, 0.0, 23.23], [7.35, 5.71, 23.22], [0.81, 6.54, 21.21], [6.54, 7.36, 21.21], [0.0, 8.17, 19.15], [7.33, 5.72, 19.18], [2.45, 3.26, 29.16], [0.0, 4.08, 29.16], [1.63, 4.9, 27.19], [0.82, 2.45, 27.24], [2.45, 3.27, 25.24], [0.0, 4.08, 25.24], [1.64, 4.91, 23.23], [0.82, 2.45, 23.22], [2.46, 3.26, 21.22], [0.0, 4.08, 21.21], [1.63, 4.91, 19.29], [0.84, 2.44, 19.18], [5.72, 4.9, 29.16], [3.27, 5.72, 29.16], [4.9, 6.53, 27.19], [4.09, 4.08, 27.24], [5.72, 4.9, 25.24], [3.27, 5.72, 25.24], [4.91, 6.53, 23.23], [4.09, 4.08, 23.23], [5.71, 4.9, 21.22], [3.27, 5.71, 21.22], [4.92, 6.54, 19.29], [4.09, 4.08, 19.1], [7.35, 1.63, 29.16], [4.9, 2.45, 29.16], [6.53, 3.27, 27.19], [5.72, 0.82, 27.24], [7.35, 1.63, 25.24], [4.9, 2.45, 25.24], [6.54, 3.26, 23.23], [5.71, 0.82, 23.22], [7.36, 1.63, 21.21], [4.91, 2.46, 21.22], [6.54, 3.25, 19.29], [5.73, 0.83, 19.18], [4.09, 8.16, 29.16], [1.63, 0.82, 29.16], [3.27, 1.63, 27.19], [2.45, 7.35, 27.24], [4.09, 0.0, 25.24], [1.64, 0.82, 25.24], [3.26, 1.63, 23.23], [2.46, 7.35, 23.22], [4.09, 0.0, 21.21], [1.63, 0.81, 21.21], [3.26, 1.63, 19.29], [2.45, 7.33, 19.18]], "largest_force_eV_per_A": 0.028}, "run_times": ["structure search with the learned potential PET-MAD and D3 (108 atoms): 188 s on 16 vCPUs (AMD EPYC).", "r²SCAN+rVV10 relaxation of a slab in our DFT code, 7 runs (48 to 108 atoms): 41 to 403 s each on 16 vCPUs (Intel Xeon).", "r²SCAN+rVV10 single point of a slab in our DFT code, 7 runs (48 to 108 atoms): 27 to 489 s each on 16 vCPUs (AMD EPYC, Intel Xeon)."]}